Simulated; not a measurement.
{"formula": "LiTl(IO3)4", "space_group": "P-1", "property": "spin–orbit splittings at the band edges", "method": {"name": "r²SCAN with spin–orbit coupling", "program": "dft", "known_error": "In our tests on 11 semiconductors with no atom heavier than tellurium, r²SCAN's split-off energies were typically 5% under the measured ones (in Carrier and Wei, arXiv:cond-mat/0403409), while its gaps are usually too narrow, and its spin splittings have had only one test against measurement (Sakano et al., arXiv:1205.3005)."}, "notes": ["The bands, and so the gap, were made self-consistent with spin–orbit coupling, with no atom moved.", "The crystal has an inversion, which with time reversal keeps every level twofold, so no band's spins are split.", "Coordinates of k are in the reciprocal axes of the conventional cell.", "The remaining notes are on the crystal's structure and ground state.", "The gap in r²SCAN+rVV10 is typically 20 to 30% too narrow, by our tests."], "values": {"r²SCAN_gap_without_the_coupling_eV": 2.82, "r²SCAN_gap_with_the_coupling_eV": 2.81, "valence_top_at": "zone-boundary point k = (0.5, 0.5, 0)", "conduction_bottom_at": "near k = (0.46, 0.42, −0.12)", "valence_spin_splitting_meV": 0, "valence_spin_splitting_coefficient_α_eV_Å": 0, "conduction_spin_splitting_meV": 0, "conduction_spin_splitting_coefficient_α_eV_Å": 0}, "structure": {"cell": {"a": 4.83, "b": 6.564, "c": 8.619, "alpha": 85.42, "beta": 89.44, "gamma": 89.74}, "sites": [["Li", "1a", 0, 0, 0], ["Tl", "1c", 0, 0.5, 0], ["I", "2i", 0.0127, 0.8033, 0.6565], ["I", "2i", 0.4915, 0.7229, 0.2663], ["O", "2i", 0.1453, 0.7765, 0.8596], ["O", "2i", 0.2142, 0.0332, 0.6001], ["O", "2i", 0.2392, 0.6209, 0.5734], ["O", "2i", 0.2613, 0.2563, 0.8959], ["O", "2i", 0.2706, 0.9299, 0.1954], ["O", "2i", 0.2873, 0.5087, 0.2]], "relaxed_in": "r²SCAN+rVV10", "starting_structure": "a guess, made by putting other elements into another crystal's structure, and relaxing or resizing it with learned potentials"}, "ground_state": {"method": "r²SCAN+rVV10", "program": "dft", "energy_above_hull_meV_per_atom": 0, "magnetic_order": "none"}, "notes_on_the_results": {"notes": ["Without the coupling, neither edge is a threefold level that lies clear of the other bands, so no split-off energy is given."]}, "run_times": {"this_property": ["r²SCAN single point (18 atoms, 36 k-points): 10 s on 4 vCPUs (AMD EPYC).", "r²SCAN single point (18 atoms, 144 k-points): 13 s on 16 vCPUs (Intel Xeon).", "r²SCAN single point with band energies, 3 runs (18 atoms, 36 k-points): from 8 s (bands at 30 k-points) to 17 s (bands at 147 k-points) on 16 vCPUs, summing to 35 s.", "r²SCAN+SOC single point with band energies (18 atoms, 36 k-points, with a search for the band edges over many further k-points): 12 s on 16 vCPUs (AMD EPYC).", "Together these used 17 vCPU-minutes."]}}